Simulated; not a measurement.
{"reaction": "AlI3 → AlI2 + I", "what": "Loss of I from aluminium triiodide as a radical, in the gas", "about": "Each species is calculated as one uncharged molecule in vacuum, in its lowest form found, whatever its form in a real solid, liquid or vapour. Molecules are chosen to fill series, and some have never been made.", "series": ["Loss of I from MI3 as a radical, in the gas", "Loss of X from AlX3 as a radical, in the gas", "Loss of I from AlIZ2 as a radical, in the gas", "Loss of I from AlIₙH₃₋ₙ as a radical, in the gas", "Loss of I from AlIₙ as a radical, in the gas"], "method": {"program": "The DFT code, in Gaussian basis sets, with all electrons and scalar relativity (X2C).", "structures": "Shapes, conformers and spins were searched with the learned potential OrbMol-v2. The lowest few of each spin were then relaxed in PBE0-D3(BJ), which also gave the harmonic vibrations. That used x2c-TZVPPall on C and H, and the energies' basis on other atoms.", "energies": "Single points on those structures, each with a search for lower electronic states, in x2c-TZVPPall (quadruple zeta from K on) with added diffuse functions, and with no counterpoise correction. Open shells are unrestricted, and so is a singlet where that lowers it. Each species has the spin that is lowest in ωB97M-V, which is the main method. ωB97M(2) is a double hybrid.", "CCSD(T)": "On restricted Hartree–Fock orbitals, in x2c-TZVPPall, plus MP2's change on going to x2c-QZVPPall with added diffuse functions. Hf to Hg instead have cc-pwCVTZ-PP and cc-pwCVQZ-PP, with core potentials. The valence is correlated, with any shells just under it, and the rest is frozen. It isn't extrapolated to a complete basis.", "thermal_terms": "An ideal gas at 1 bar, of rigid rotors with PBE0-D3(BJ)'s unscaled harmonic vibrations. The entropy of modes under about 100 cm⁻¹ is damped by Grimme's formula. Only one conformer counts, so entropies and free energies of floppy molecules are rough. All the methods share these terms, and the spin–orbit shift.", "charges_and_bond_orders": "Intrinsic charges and spin populations come from the DFT code's own form of intrinsic atomic orbitals, and bond orders are Wiberg–Mayer indices in similar orbitals.", "spin_orbit_coupling": "Its shift is that of self-consistent two-component PBE0, in a triple-zeta basis with spin–orbit core potentials on heavy atoms. A light degenerate radical has its first-order lowering instead, and a free F, Cl or Br atom has its hydride's shift plus that lowering (an atom's from the DFT code's built-in PBE atom)."}, "check_against_measurements": "This reaction counts as unchecked, as the check had too few cases like it. On 36 measured main-group bond enthalpies (nearly all to H, halogens or alkyls, and none of them to Ga or In), ωB97M-V is off by a mean of 10 kJ/mol (3.1%), and passes the marks that were set beforehand.", "check_of_the_search": "Of 139 random reactions that were searched again, with 2.5 times the effort and other random starts, 0 of 263 species and 2 of 32 saddles came out over 4 kJ/mol lower. The largest fall in a barrier was 41 kJ/mol (13%). The reaction enthalpies moved by a mean of 0.1 kJ/mol (0.04%). That leaves out 1 whose repeat hadn't ended.", "products_less_reactants": {"enthalpy_at_298_K_kJ_per_mol": {"ωB97M-V": 314.8, "PBE0-D3(BJ)": 313.1, "r²SCAN-D4": 309.1, "ωB97M(2)": 324.3, "CCSD(T)": 323.6}, "agreement": "The 5 values agree on its sign. They span 15 kJ/mol, or 5% of ωB97M-V's.", "its_parts_kJ_per_mol": {"ωB97M-V electronic energy": 349.0, "spin–orbit shift": -32.1, "PBE0-D3(BJ) zero-point energy": -3.3, "heating to 298 K": 1.2}, "PBE0-D3(BJ)_entropy_at_298_K_J_per_mol_K": 141, "ωB97M-V_Gibbs_energy_at_1_bar_kJ_per_mol": {"298 K": 273, "500 K": 243, "700 K": 213}, "D3(BJ)_dispersion's_part_of_PBE0's_value_kJ_per_mol": 8.0}, "the_broken_bond_in_PBE0-D3(BJ)": {"ligand": "I", "distances_Å": {"Al–I": 2.451}, "bond_order": 1.1, "relaxed_force_constant_N_per_m": 178, "ligand's_intrinsic_charge_e": -0.16, "ligand's_Bader_charge_e": -0.72, "electronic_energy_to_part_the_unrelaxed_fragments_kJ_per_mol": 347, "their_relaxation_afterwards_kJ_per_mol": {"the rest": -2, "the ligand": 0}}, "ceilings_on_the_rate": {"method": "A rough ceiling, as no path was searched: the equilibrium constant, times the rate at which the two products would rejoin if every collision of hard spheres 5 Å across did so, and at most kT/h. A barrier to rejoining, a change of spin or the need to line up makes the real rate lower, perhaps by powers of ten. It's the forward rate alone, in the high-pressure limit, so a small molecule at a reactor's pressure can be far slower, and a surface far faster. The rates aren't checked against measurements, and an error of 10 kJ/mol changes one 8-fold at 300 °C. The methods share their entropies, whose error can be tenfold too, and isn't in the spread.", "200 °C": {"log10_of_the_rate_per_s": {"ωB97M-V": -17.6, "PBE0-D3(BJ)": -17.5, "r²SCAN-D4": -17.0, "ωB97M(2)": -18.7, "CCSD(T)": -18.6}, "spread_across_methods_in_powers_of_ten": 1.7, "in_ωB97M-V": {"set_by": "the products' parting", "ΔH_kJ_per_mol": 314, "log10_of_the_prefactor_of_exp(−ΔH/RT)_per_s": 17.1}}, "300 °C": {"log10_of_the_rate_per_s": {"ωB97M-V": -11.6, "PBE0-D3(BJ)": -11.4, "r²SCAN-D4": -11.1, "ωB97M(2)": -12.4, "CCSD(T)": -12.4}, "spread_across_methods_in_powers_of_ten": 1.4, "in_ωB97M-V": {"set_by": "the products' parting", "ΔH_kJ_per_mol": 314, "log10_of_the_prefactor_of_exp(−ΔH/RT)_per_s": 17.0}}, "400 °C": {"log10_of_the_rate_per_s": {"ωB97M-V": -7.3, "PBE0-D3(BJ)": -7.2, "r²SCAN-D4": -6.9, "ωB97M(2)": -8.1, "CCSD(T)": -8.0}, "spread_across_methods_in_powers_of_ten": 1.2, "in_ωB97M-V": {"set_by": "the products' parting", "ΔH_kJ_per_mol": 314, "log10_of_the_prefactor_of_exp(−ΔH/RT)_per_s": 17.0}}}, "species": [{"species": "AlI3", "name": "aluminium triiodide", "formula": "AlI3", "spin": "singlet", "starts_relaxed": {"by the learned potential": 16, "by DFT, until clearly higher": 3}, "in_PBE0-D3(BJ)": {"bonds_to_the_centre": [{"ligand": "I", "count": 3, "distances_Å": {"Al–I": 2.451}, "bond_order": 1.1, "relaxed_force_constant_N_per_m": 178, "ligand's_intrinsic_charge_e": -0.16}], "angles_degrees": {"I–Al–I": [120]}, "centre's_charge_e": {"intrinsic": 0.47, "Bader": 2.15}, "dipole_moment_D": 0.0, "highest_filled_level_eV": -7.75, "orbital_gap_eV": 5.8, "zero_point_energy_kJ_per_mol": 7.8, "entropy_at_298_K_J_per_mol_K": 366, "strongest_harmonic_infrared_bands_[cm⁻¹,km/mol]": [[143, 5], [433, 258]], "atoms_Å": "Al 0.000 0.000 0.000; I 0.652 -1.503 -1.823; I -0.032 2.424 -0.360; I -0.620 -0.922 2.185"}}, {"species": "AlI2", "name": "aluminium diiodide", "formula": "AlI2", "spin": "doublet", "⟨S²⟩_in_ωB97M-V": 0.753, "starts_relaxed": {"by the learned potential": 8, "by DFT, until clearly higher": 3}, "in_PBE0-D3(BJ)": {"bonds_to_the_centre": [{"ligand": "I", "count": 2, "distances_Å": {"Al–I": 2.493}, "bond_order": 1.17, "relaxed_force_constant_N_per_m": 149, "ligand's_intrinsic_charge_e": -0.17}], "angles_degrees": {"I–Al–I": [120]}, "centre's_charge_e": {"intrinsic": 0.34, "Bader": 1.42}, "centre's_intrinsic_spin_population": 0.73, "dipole_moment_D": 1.07, "highest_filled_level_eV": -6.32, "orbital_gap_eV": 2.87, "zero_point_energy_kJ_per_mol": 4.4, "entropy_at_298_K_J_per_mol_K": 327, "strongest_harmonic_infrared_bands_[cm⁻¹,km/mol]": [[279, 18], [393, 132]], "atoms_Å": "Al 0.000 0.000 0.000; I -0.530 1.346 2.031; I 2.378 -0.409 -0.625"}}, {"species": "I", "name": "iodine atom", "formula": "I", "smiles": "[I]", "spin": "doublet", "⟨S²⟩_in_ωB97M-V": 0.753}], "run_times": ["search over shapes, conformers and spins, with the learned potential OrbMol-v2, 2 runs (3 to 4 atoms): 10 to 23 s each on 4 vCPUs (AMD EPYC).", "PBE0-D3(BJ) relaxations and vibrations, in the DFT code, 3 runs (1 to 4 atoms): 6 to 299 s each on 4 vCPUs (AMD EPYC).", "single points in four functionals, with PBE0's charges and bond orders, in the DFT code, 3 runs (1 to 4 atoms): 7 to 51 s each on 4 vCPUs (AMD EPYC).", "PBE0 single points without and with spin–orbit coupling, in the DFT code, 3 runs (1 to 4 atoms): 4 to 21 s each on 4 vCPUs (AMD EPYC).", "CCSD(T) in a triple-zeta basis, and MP2 in a quadruple-zeta one, in the DFT code (4 atoms): 15 s on 16 vCPUs (AMD EPYC).", "CCSD(T) in a triple-zeta basis, and MP2 in a quadruple-zeta one, in the DFT code (3 atoms): 25 s on 8 vCPUs (AMD EPYC).", "CCSD(T) in a triple-zeta basis, and MP2 in a quadruple-zeta one, in the DFT code (1 atoms): 5 s on 4 vCPUs (AMD EPYC).", "PBE0-D3(BJ) single points of the two unrelaxed fragments, in the DFT code (3 atoms): 7 s on 4 vCPUs (AMD EPYC)."]}